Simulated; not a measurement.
{"formula": "Ca4Bi2O", "space_group": "I4/mmm", "property": "dielectric response", "method": {"name": "r²SCAN perturbation theory for the field, and r²SCAN+rVV10 finite displacements for the vibrations, at 0 K", "program": "dft", "known_error": "In our tests against measurements, in r²SCAN, electronic permittivities of main-group and closed-shell compounds were typically 4% too high (65 crystals), and static ones from 20 to 40 were 16% off (20, mostly measured at room temperature)."}, "notes": ["In our tests on crystals that have gaps under 1.5 eV and no Pb or Bi, the electronic permittivity was up to 40% off.", "The indices and the reflectance, at normal incidence, hold well below the gap and above the vibrations, and the polarisability is by Clausius and Mossotti's relation. A single permittivity is a mean over directions, and the single index and the reflectance follow from the mean electronic permittivity. The principal indices are listed lowest first, and the birefringence is their spread.", "Tensors have x along a and y in the plane of a and b, and a Born tensor is that of the atom at its site's listed position, with a row for each direction of the field. An element's sites are numbered in the structure's order.", "The listed frequencies are harmonic, at Γ and transverse, with each degenerate set given once. Stability away from Γ wasn't calculated.", "The values leave out spin–orbit coupling.", "The remaining notes are on the crystal's structure and ground state.", "Without spin–orbit coupling, the gap in r²SCAN+rVV10 of a compound of Pb, Bi or Po can be far wider than the real one, as it is in PbTe and Bi₂Te₃.", "With spin–orbit coupling a gap in r²SCAN+rVV10 is usually too narrow, so it needn't be nearer the real one than the gap without."], "structure": {"cell": {"a": 4.716, "c": 16.418}, "sites": [["Ca", "4c", 0, 0.5, 0], ["Ca", "4e", 0, 0, 0.1631], ["Bi", "4e", 0, 0, 0.3594], ["O", "2a", 0, 0, 0]], "relaxed_in": "r²SCAN+rVV10", "starting_structure": "a calculated one from the Materials Project"}, "values": {"static_permittivity": 25.2, "electronic_permittivity": 8.7, "ionic_permittivity": 16.5, "refractive_index": 2.95, "principal_refractive_indices": [2.861, 2.992, 2.992], "birefringence": 0.131, "reflectance_below_the_gap": 0.244, "electronic_polarisability_Å3_per_formula_unit": 31.4, "static_permittivity_tensor": [[18.0, 0, 0], [0, 18.0, 0], [0, 0, 39.7]], "electronic_permittivity_tensor": [[8.95, 0, 0], [0, 8.95, 0], [0, 0, 8.19]], "born_charges_e": [{"site": "Ca1", "mean": 2.22, "tensor": [[2.63, 0, 0], [0, 1.82, 0], [0, 0, 2.2]]}, {"site": "Ca2", "mean": 2.35, "tensor": [[2.47, 0, 0], [0, 2.47, 0], [0, 0, 2.1]]}, {"site": "Bi", "mean": -2.89, "tensor": [[-2.94, 0, 0], [0, -2.94, 0], [0, 0, -2.8]]}, {"site": "O", "mean": -3.35, "tensor": [[-3.53, 0, 0], [0, -3.53, 0], [0, 0, -2.98]]}], "infrared_active_frequencies_cm-1": [74, 124, 145, 148, 246, 303, 328], "permittivity_that_each_adds": [9.53, 3.84, 0.63, 0.22, 0.39, 0.36, 1.57], "other_optical_frequencies_cm-1": [63, 92, 150, 162, 163], "highest_polar_longitudinal_frequency_cm-1": 374}, "ground_state": {"method": "r²SCAN+rVV10", "program": "dft", "energy_above_hull_meV_per_atom": 0, "magnetic_order": "none"}, "notes_on_the_results": {"notes": ["Of the 16.5 that the ions add to the mean permittivity, 9.53 comes from the vibration at 74 cm⁻¹ (kinetic energy 55% Ca and 44% O), 3.84 from that at 124 cm⁻¹ (66% Ca and 29% Bi) and 1.57 from that at 328 cm⁻¹ (88% O and 12% Ca). The polar vibrations' mean frequency, weighted by what each adds and taken over inverse squares, is 89 cm⁻¹.", "The lowest optical vibration's kinetic energy is 93% Bi, and the highest one's 88% O and 12% Ca.", "The structure's symmetry forbids piezoelectricity."]}, "run_times": {"this_property": ["r²SCAN+rVV10 finite-difference Γ-point phonons with their ground state, 2 runs (7 atoms): 8.2 min (147 k-points) and 8.8 min (512 k-points) on 16 vCPUs.", "r²SCAN DFPT permittivity and Born charges with their ground state (7 atoms, 147 k-points, 384-point k-mesh for the field's response in a reduced basis): 94 s on 16 vCPUs (AMD EPYC).", "Together these used 4.9 vCPU-hours."]}}